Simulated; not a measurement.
{"formula": "CdZnSeS", "space_group": "R3m", "property": "a calculation that gave no result", "of": {"calculation": "a switching path"}, "method": {"name": "a switching path, for the crystal as relaxed in r²SCAN", "program": "The DFT code for the ground state"}, "notes": ["The remaining notes are on the crystal's structure and ground state.", "The gap in r²SCAN is typically 20 to 30% too narrow, by our tests."], "structure": {"cell": {"a": 4.045, "c": 20.293}, "sites": [["Cd", "3a", 0, 0, 0], ["Zn", "3a", 0, 0, 0.4908], ["Se", "3a", 0, 0, 0.6111], ["S", "3a", 0, 0, 0.1246]], "relaxed_in": "r²SCAN", "starting_structure": "a calculated one from the Alexandria database"}, "ground_state": {"method": "r²SCAN", "program": "dft", "energy_above_hull_meV_per_atom": 86, "magnetic_order": "none"}, "notes_on_the_results": {"notes": ["The polarisation would be the change from a reference, a non-polar structure halfway to the reversed crystal, and each one that DFT was given couldn't be relaxed, or changed too far as it relaxed. The search found only far references, which take a large shear, or a shift of over 1.2 Å for some atom or 0.56 Å as a root mean square. A real crystal may well not switch by so long a route."]}, "run_times": {"this_calculation": ["r²SCAN relaxation, 2 runs (4 atoms): 9 s (500 k-points, 4 steps) and 39 s (108 k-points, 12 steps) on 4 vCPUs.", "r²SCAN relaxation (4 atoms, 2,592 k-points, 4 steps): 19 s on 16 vCPUs (Intel Xeon).", "Together these used 8.3 vCPU-minutes."]}}